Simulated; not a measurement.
{"formula": "CsCuMnSe2", "space_group": "Cmme", "property": "magnetic ground state among collinear orders", "method": {"name": "r²SCAN+rVV10", "program": "dft", "known_error": "On insulators without a U in our tests, it told rightly whether a magnet has a net moment or is an antiferromagnet in 124 of 135, missed measured ordered moments by 0.4 μB on average, and gave an order to 9 of 22 that really have none. Its competing phases and elements may have used any of our builds. Put on one zero, their energies agreed within 0.13 meV per atom in nine of ten, but about one magnetic run in fifty ended in another state."}, "notes": ["The moments are spins alone, and a site's is that within a sphere whose radius is about 0.4 of its atom's shortest bond.", "Without a U, the gap in r²SCAN+rVV10 of a compound with moments on an open d shell can be several times too narrow."], "caution": "Some of these results are doubtful; see the notes after them.", "structure": {"cell": {"a": 6.074, "b": 14.586, "c": 6.013}, "sites": [["Cs", "4g", 0, 0.25, 0.2324], ["Cu", "4c", 0, 0, 0], ["Mn", "4b", 0.25, 0, 0.5], ["Se", "8m", 0, 0.1048, 0.7218]], "relaxed_in": "r²SCAN+rVV10", "starting_structure": "a calculated one from the Alexandria database"}, "values": {"magnetic_order": "antiferromagnetic", "kind_of_order_is_decided_in_this_method": true, "net_moment_μB_per_formula_unit": 0.0, "site_moments_μB": {"Mn": [4.14, -4.14]}, "list_of_orders": [{"order": "the ground state's order (spins opposed in all of the Mn–Mn pairs at 3.14 Å, all at 5.98 Å and all at 7.28 Å)", "energy_meV_per_magnetic_atom": -185}, {"order": "spins opposed in all of the Mn–Mn pairs at 3.14 Å, all at 5.98 Å and none at 7.28 Å", "energy_meV_per_magnetic_atom": -184}, {"order": "spins opposed in all of the Mn–Mn pairs at 3.14 Å, none at 5.98 Å and all at 7.28 Å", "energy_meV_per_magnetic_atom": -182}, {"order": "spins opposed in all of the Mn–Mn pairs at 3.14 Å, none at 5.98 Å and none at 7.28 Å", "energy_meV_per_magnetic_atom": -181}, {"order": "parallel spins", "energy_meV_per_magnetic_atom": 0}]}, "ground_state": {"method": "r²SCAN+rVV10", "program": "dft", "energy_above_hull_meV_per_atom": 24}, "notes_on_the_results": {"notes": ["By their coarse meshes of k-points, the list's energies can be several meV off.", "Spins are opposed in all of the Mn–Mn pairs at 3.04 Å.", "This is the lowest state found from ten collinear starts. The list's distances and energies, per Mn, are from rougher runs with fewer k-points, on the structure relaxed from parallel spins. With the two compared states relaxed and with the full k-points, this state lies 210 meV per Mn below parallel spins. The list leaves out further states, from −95 up."]}}